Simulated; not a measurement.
{"series": "Permittivity and gap: rutile TiO₂ with 1 M for Ti and 1 O vacancy in 8 formula units, in the lowest arrangement found, stress-free", "what_changes": "M", "about": "These values are gathered from the members' own records, and the series may have further members that aren't given here. A pair of members is compared in the methods that have both. The methods disagree on it if two put it in opposite orders, each by more than any stated margin, and it's otherwise too close to tell if one is within that margin. Signs are counted likewise. A percentage is null where the mean size is within the margin. Agreement between methods doesn't show that they're right.", "quantities": [{"quantity": "1000 over the mean static permittivity", "methods_and_checks": ["DFT in VASP at 0 K, in small ordered cells, from structures that the learned potential PET-MAD proposed. Each functional has its own relaxations. A ferroelectric cell's permittivity is that of one frozen domain. So a dopant or strain that makes it more polar can lower it here, and yet raise it at room temperature, by bringing the Curie point nearer. No such permittivity has a check against measurements. Of the checks against measurements that bear on such cells, r²SCAN+rVV10 passed 1 and missed 3, as the members' records say. It missed the check of changes with doping and alloying. A doped cell is one arrangement in one shape of cell, either of which can decide the sign of a change. Undoped rutile TiO₂ is much too soft here. Its permittivity in r²SCAN+rVV10 is about 270 along a and 440 along c, against a measured 90 and 167 at room temperature, and 115 and 251 at 4 K (Samara and Peercy). So it probably turns polar too readily with strain or dopants. In PBEsol even the stress-free crystal distorts, by its vibration at (½, ½, ¼), which the real one doesn't."], "members": [{"member": "Ba", "note": "By formal charges, its ions' shifts give a polarisation in µC/cm² of 6.5 in r²SCAN+rVV10, 6.1 in PBEsol and 6.4 in the LDA. Its own record lists a doubt.", "r²SCAN+rVV10": 38.8, "PBEsol": 37.8, "LDA": 42.0}, {"member": "Be", "note": "By formal charges, its ions' shifts give a polarisation in µC/cm² of 22.5 in r²SCAN+rVV10, 23.1 in PBEsol and 21.5 in the LDA. Its own record lists a doubt.", "r²SCAN+rVV10": 20.5, "PBEsol": 18.6, "LDA": 21.2}, {"member": "Ca", "note": "By formal charges, its ions' shifts give a polarisation in µC/cm² of 1.3 in r²SCAN+rVV10, 1.5 in PBEsol and 7.5 in the LDA. The rutile cell ends in another form in the LDA than in r²SCAN+rVV10 and PBEsol, so their values are for different structures, in which some distances differ by about 1.1 Å or more, even at one volume. Its own record lists a doubt.", "r²SCAN+rVV10": 30.9, "PBEsol": 32.7, "LDA": 16.4}, {"member": "Mg", "note": "By formal charges, its ions' shifts give a polarisation in µC/cm² of 14.5 in r²SCAN+rVV10, 16.1 in PBEsol and 15.5 in the LDA. Its own record lists a doubt.", "r²SCAN+rVV10": 12.7, "PBEsol": 9.6, "LDA": 14.2}, {"member": "Pb", "note": "By formal charges, its ions' shifts give a polarisation in µC/cm² of 24.9 in r²SCAN+rVV10, 25.3 in PBEsol and 26.5 in the LDA. Its own record lists a doubt.", "r²SCAN+rVV10": 18.6, "PBEsol": 17.0, "LDA": 18.3}, {"member": "Sr", "note": "By formal charges, its ions' shifts give a polarisation in µC/cm² of 3.5 in r²SCAN+rVV10, 3.4 in PBEsol and 3.5 in the LDA. In the LDA a direction is too flat to resolve, so the value may be as low as 0. Its own record lists a doubt.", "r²SCAN+rVV10": 35.5, "PBEsol": 33.7, "LDA": 31.5}, {"member": "Zn", "note": "By formal charges, its ions' shifts give a polarisation in µC/cm² of 16.3 in r²SCAN+rVV10, 18 in PBEsol and 16.7 in the LDA. Its own record lists a doubt.", "r²SCAN+rVV10": 13.7, "PBEsol": 12.2, "LDA": 15.6}], "agreement": {"margin": 0.5, "all methods": {"on_each_member's_sign": {"agree": 7, "disagree": 0}, "on_each_pair's_order": {"agree": 19, "disagree": 2}}, "PBEsol against r²SCAN+rVV10": {"on_each_member's_sign": {"agree": 7, "disagree": 0}, "on_each_pair's_order": {"agree": 21, "disagree": 0}, "mean_difference": -1.3, "mean_absolute_difference_as_percent_of_the_mean_size": 7.4, "mean_absolute_difference_in_changes_between_members_as_percent_of_their_mean_size": 12.5}, "LDA against r²SCAN+rVV10": {"on_each_member's_sign": {"agree": 7, "disagree": 0}, "on_each_pair's_order": {"agree": 19, "disagree": 2}, "mean_difference": -1.64, "mean_absolute_difference_as_percent_of_the_mean_size": 15.3, "mean_absolute_difference_in_changes_between_members_as_percent_of_their_mean_size": 49.7}}}, {"quantity": "the permittivity between fields of ±1 MV/cm along the most polarisable axis", "methods_and_checks": ["DFT in VASP at 0 K, in small ordered cells, from structures that the learned potential PET-MAD proposed. Each functional has its own relaxations. Of the checks against measurements that bear on such cells, r²SCAN+rVV10 passed none and missed 1, as the members' records say. A doped cell is one arrangement in one shape of cell, either of which can decide the sign of a change."], "members": [{"member": "Ba", "note": "Its own record lists a doubt.", "r²SCAN+rVV10": 28.4, "PBEsol": 28.5, "LDA": 26.0}, {"member": "Be", "note": "Its own record lists a doubt.", "r²SCAN+rVV10": 52.7, "PBEsol": 59.4, "LDA": 51.4}, {"member": "Ca", "note": "The rutile cell ends in another form in the LDA than in r²SCAN+rVV10 and PBEsol, so their values are for different structures, in which some distances differ by about 1.1 Å or more, even at one volume. Its own record lists a doubt.", "r²SCAN+rVV10": 33.0, "PBEsol": 30.8, "LDA": 66.8}, {"member": "Mg", "note": "Its own record lists a doubt.", "r²SCAN+rVV10": 93.3, "PBEsol": 119.0, "LDA": 82.2}, {"member": "Pb", "note": "Its own record lists a doubt.", "r²SCAN+rVV10": 58.0, "PBEsol": 65.4, "LDA": 60.2}, {"member": "Sr", "note": "Its own record lists a doubt.", "r²SCAN+rVV10": 27.9, "PBEsol": 29.8, "LDA": 30.4}, {"member": "Zn", "note": "Its own record lists a doubt.", "r²SCAN+rVV10": 86.8, "PBEsol": 103.0, "LDA": 74.9}], "agreement": {"margin": 2.5, "all methods": {"on_each_member's_sign": {"agree": 7, "disagree": 0}, "on_each_pair's_order": {"agree": 16, "disagree": 2, "too_close_to_tell": 3}}, "PBEsol against r²SCAN+rVV10": {"on_each_member's_sign": {"agree": 7, "disagree": 0}, "on_each_pair's_order": {"agree": 18, "disagree": 0, "too_close_to_tell": 3}, "mean_difference": 7.97, "mean_absolute_difference_as_percent_of_the_mean_size": 15.8, "mean_absolute_difference_in_changes_between_members_as_percent_of_their_mean_size": 35.9}, "LDA against r²SCAN+rVV10": {"on_each_member's_sign": {"agree": 7, "disagree": 0}, "on_each_pair's_order": {"agree": 18, "disagree": 2, "too_close_to_tell": 1}, "mean_difference": 1.69, "mean_absolute_difference_as_percent_of_the_mean_size": 17.2, "mean_absolute_difference_in_changes_between_members_as_percent_of_their_mean_size": 50.0}}}, {"quantity": "the gap, in eV", "methods_and_checks": ["DFT in VASP at 0 K, in small ordered cells, from structures that the learned potential PET-MAD proposed. Each functional has its own relaxations, but for the hybrids and any G₀W₀, which are on the r²SCAN+rVV10 structures. Of the checks against measurements that bear on such cells, HSE06 passed 1 and missed none, as the members' records say. A doped cell is one arrangement in one shape of cell, either of which can decide the sign of a change."], "members": [{"member": "Ba", "note": "Its own record lists a doubt.", "r²SCAN+rVV10": 2.89, "PBEsol": 2.51, "LDA": 2.5, "HSE06": 4.09, "dielectric-dependent hybrid": 4.22}, {"member": "Be", "note": "Its own record lists a doubt.", "r²SCAN+rVV10": 2.75, "PBEsol": 2.38, "LDA": 2.34, "HSE06": 3.96, "dielectric-dependent hybrid": 3.87}, {"member": "Ca", "note": "The rutile cell ends in another form in the LDA than in r²SCAN+rVV10 and PBEsol, so their values are for different structures, in which some distances differ by about 1.1 Å or more, even at one volume. Its own record lists a doubt.", "r²SCAN+rVV10": 2.77, "PBEsol": 2.52, "LDA": 1.96, "HSE06": 4.0, "dielectric-dependent hybrid": 4.01}, {"member": "Mg", "note": "Its own record lists a doubt.", "r²SCAN+rVV10": 2.58, "PBEsol": 2.21, "LDA": 2.19, "HSE06": 3.78, "dielectric-dependent hybrid": 3.65}, {"member": "Pb", "note": "Its own record lists a doubt.", "r²SCAN+rVV10": 2.58, "PBEsol": 2.26, "LDA": 2.17, "HSE06": 3.57, "dielectric-dependent hybrid": 3.43}, {"member": "Sr", "note": "Its own record lists a doubt.", "r²SCAN+rVV10": 3.04, "PBEsol": 2.66, "LDA": 2.64, "HSE06": 4.27, "dielectric-dependent hybrid": 4.39}, {"member": "Zn", "note": "Its own record lists a doubt.", "r²SCAN+rVV10": 2.62, "PBEsol": 2.26, "LDA": 2.24, "HSE06": 3.82, "dielectric-dependent hybrid": 3.64}], "agreement": {"margin": 0.02, "all methods": {"on_each_member's_sign": {"agree": 7, "disagree": 0}, "on_each_pair's_order": {"agree": 13, "disagree": 5, "too_close_to_tell": 3}}, "PBEsol against r²SCAN+rVV10": {"on_each_member's_sign": {"agree": 7, "disagree": 0}, "on_each_pair's_order": {"agree": 17, "disagree": 0, "too_close_to_tell": 4}, "mean_difference": -0.347, "mean_absolute_difference_as_percent_of_the_mean_size": 12.6, "mean_absolute_difference_in_changes_between_members_as_percent_of_their_mean_size": 24.2}, "LDA against r²SCAN+rVV10": {"on_each_member's_sign": {"agree": 7, "disagree": 0}, "on_each_pair's_order": {"agree": 16, "disagree": 3, "too_close_to_tell": 2}, "mean_difference": -0.456, "mean_absolute_difference_as_percent_of_the_mean_size": 16.6, "mean_absolute_difference_in_changes_between_members_as_percent_of_their_mean_size": 62.8}, "HSE06 against r²SCAN+rVV10": {"on_each_member's_sign": {"agree": 7, "disagree": 0}, "on_each_pair's_order": {"agree": 19, "disagree": 0, "too_close_to_tell": 2}, "mean_difference": 1.18, "mean_absolute_difference_as_percent_of_the_mean_size": 43.0, "mean_absolute_difference_in_changes_between_members_as_percent_of_their_mean_size": 36.7}, "dielectric-dependent hybrid against r²SCAN+rVV10": {"on_each_member's_sign": {"agree": 7, "disagree": 0}, "on_each_pair's_order": {"agree": 18, "disagree": 0, "too_close_to_tell": 3}, "mean_difference": 1.14, "mean_absolute_difference_as_percent_of_the_mean_size": 41.5, "mean_absolute_difference_in_changes_between_members_as_percent_of_their_mean_size": 106.5}}}]}